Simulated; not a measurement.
{"formula": "C12H11ClN4O", "space_group": "P-1", "property": "effective masses", "method": {"name": "r²SCAN+rVV10 without spin–orbit coupling or phonons, as the bare bands' conductivity masses, averaged over each edge's carriers at 300 K", "program": "The DFT code and BoltzTraP2 26.3.1"}, "notes": ["A carrier's mass is the harmonic mean over directions.", "The distance to the next band is the least at one k-point, among the states within 0.1 eV of the edge.", "A density-of-states mass gives the effective density of states at 300 K, and can lie under the conductivity mass where a band isn't parabolic.", "Values are capped at 50 mₑ. A heavier mass is only rough, and the interpolation's noise can make it far too light.", "Coordinates of k are in the reciprocal axes of the conventional cell.", "The remaining notes are on the crystal's structure and ground state.", "In a crystal of molecules, the gap in r²SCAN+rVV10 was typically 35 to 45% narrower than by G₀W₀ in our tests."], "structure": {"cell": {"a": 7.037, "b": 7.991, "c": 10.477, "alpha": 84.51, "beta": 82.93, "gamma": 78.88}, "sites": [["C", "2i", 0.0043, 0.1225, 0.1194], ["C", "2i", 0.0689, 0.2299, 0.018], ["C", "2i", 0.0641, 0.6646, 0.056], ["C", "2i", 0.1941, 0.8812, 0.8522], ["C", "2i", 0.2504, 0.3147, 0.4155], ["C", "2i", 0.262, 0.666, 0.0273], ["C", "2i", 0.263, 1.0008, 0.7437], ["C", "2i", 0.2712, 0.7898, 0.3759], ["C", "2i", 0.3266, 0.7743, 0.926], ["C", "2i", 0.3901, 0.3525, 0.591], ["C", "2i", 0.4364, 0.7562, 0.4482], ["C", "2i", 0.4388, 0.8276, 0.5696], ["H", "2i", 0.0258, 0.5633, 0.6075], ["H", "2i", 0.0136, 0.5817, 0.1356], ["H", "2i", 0.0861, 0.2967, 0.2732], ["H", "2i", 0.1078, 0.0367, 0.1754], ["H", "2i", 0.1631, 0.9557, 0.5673], ["H", "2i", 0.1578, 0.1202, 0.7388], ["H", "2i", 0.2236, 0.2299, -0.0053], ["H", "2i", 0.2896, 0.7239, 0.2862], ["H", "2i", 0.366, 0.5827, 0.0841], ["H", "2i", 0.4041, 0.0276, 0.7597], ["H", "2i", 0.4809, 0.776, 0.9027], ["O", "2i", 0.1154, 0.8844, 0.4068], ["N", "2i", 0.0934, 0.3576, 0.3519], ["N", "2i", 0.2364, 0.391, 0.5288], ["N", "2i", 0.2809, 0.9319, 0.6183], ["N", "2i", 0.4047, 0.2078, 0.3651], ["Cl", "2i", 0.3653, 0.4517, 0.7356]], "relaxed_in": "r²SCAN+rVV10", "starting_structure": "a measured one from the Crystallography Open Database"}, "values": {"electron_mass_mₑ": 7.5, "electron_masses_by_direction_mₑ": {"at 9° from the normal to the bc plane": 3.4, "at 6° from b": 9.8, "normal to the ab plane": "over 50"}, "electron_density_of_states_mass_mₑ": 6.5, "effective_density_of_conduction_states_at_300_K_per_cm3": 4.1e+20, "conduction_bottom_at": "zone-boundary point k = (0, 0.5, 0.5)", "distance_to_the_next_conduction_band_eV": 0.15, "hole_mass_mₑ": 9.4, "hole_masses_by_direction_mₑ": {"at 19° from the normal to the ac plane": 4.2, "at 20° from a": 15, "at 3° from c": "over 50"}, "hole_density_of_states_mass_mₑ": 10, "effective_density_of_valence_states_at_300_K_per_cm3": 8.1e+20, "valence_top_at": "near k = (0.22, 0.13, −0.08)", "distance_to_the_next_valence_band_eV": 0.12}, "ground_state": {"method": "r²SCAN+rVV10", "program": "dft", "energy_above_hull_meV_per_atom": 227, "magnetic_order": "none"}, "notes_on_the_results": {"notes": ["Electrons, whose edge lies at the zone-boundary point k = (0, 0.5, 0.5): 3.35 mₑ at 9° from the normal to the bc plane, 9.78 at 6° from b and 520 normal to the ab plane, with a harmonic mean of 7.45. Their density-of-states mass, with all bands and valleys, is 6.49 mₑ. At the edge's own wavevector, the next band lies 0.22 eV higher. Among the states within 0.1 eV of the edge, that vertical distance falls to about 0.15 eV.", "Holes, whose edge lies at a point near k = (0.22, 0.13, −0.08): 4.21 mₑ at 19° from the normal to the ac plane, 15.0 at 20° from a and 64 at 3° from c, with a harmonic mean of 9.38. Their density-of-states mass, with all bands and valleys, is 10.1 mₑ. At the edge's own wavevector, the next band lies 0.35 eV lower. Among the states within 0.1 eV of the edge, that vertical distance falls to about 0.12 eV."], "on_the_method": {"known_error": "We have no test on crystals of molecules or on bands as narrow as its electrons' and holes', whose masses depend strongly on the functional, and whose real carriers often hop as small polarons."}}, "run_times": {"this_property": ["r²SCAN+rVV10 single point with band energies, 6 runs (58 atoms, 18 k-points): from 5 s (bands at 1 k-point) to 82 s (bands at 320 k-points) on 16 vCPUs, summing to 4.3 min.", "BoltzTraP2, band interpolation and Boltzmann transport (58 atoms, 7 bands, 382 irreducible k-points): 5 s on 4 vCPUs (AMD EPYC).", "Together these used 69 vCPU-minutes."]}}